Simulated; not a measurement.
{"formula": "TiRhCu", "space_group": "C2/c", "property": "electric field gradients and quadrupole couplings", "method": {"name": "r²SCAN", "program": "dft", "known_error": "In our tests on 74 crystals, 83 quadrupole couplings of various elements lay typically 10% from the measured ones, and within 25% four times in five, though small ones can be far off."}, "notes": ["The gradients are for atoms at rest. Vzz is the tensor's principal value of largest size. A coupling is the size of eQVzz/h, for the isotope's tabulated quadrupole moment Q (Stone, IAEA, INDC(NDS)-0833, 2021)."], "caution": "Some of these results are doubtful; see the notes after them.", "structure": {"cell": {"a": 4.725, "b": 7.876, "c": 4.786, "beta": 111.24}, "sites": [["Ti", "4e", 0, 0.117, 0.25], ["Rh", "4e", 0, 0.7855, 0.25], ["Cu", "4e", 0, 0.4489, 0.25]], "relaxed_in": "r²SCAN", "starting_structure": "a calculated one from the Alexandria database"}, "values": {"sites": {"Ti": {"Vzz_1e21_V_per_m2": 1.98, "asymmetry": 0.49, "isotope": "49Ti", "quadrupole_coupling_size_MHz": 11.8, "highest_NQR_line_MHz": 2.47}, "Rh": {"Vzz_1e21_V_per_m2": 9.9, "asymmetry": 0.83}, "Cu": {"Vzz_1e21_V_per_m2": 2.68, "asymmetry": 0.73, "Vzz_axis": "at 44° to its shortest bond (to Cu)", "isotope": "63Cu", "quadrupole_coupling_size_MHz": 14.3, "highest_NQR_line_MHz": 7.74}}}, "ground_state": {"method": "r²SCAN", "program": "dft", "energy_above_hull_meV_per_atom": 44, "magnetic_order": "none"}, "notes_on_the_results": {"notes": ["By Löwdin's projections, Cu's d orbitals hold 9.70 electrons, and dxy + dx²−y² − (dxz + dyz)/2 − dz² is 0.00, with z along the axis of Vzz. These counts move charge from anions to cations, so they compare only between sites with like neighbours, and to about 0.03 electron. A positive imbalance makes Vzz more positive, but uneven p orbitals, which aren't counted, often outweigh it.", "At Ti and Rh, a coarser mesh of k-points may change the gradient by up to a quarter, or by 0.04 × 10²¹ V/m² where it is small.", "Where the asymmetry is near 1, Vzz's sign and axis say little."]}, "run_times": {"this_property": ["r²SCAN single point with electric field gradients, 2 runs (6 atoms): 34 s (2,304 k-points) and 65 s (5,202 k-points) on 16 vCPUs (Intel Xeon).", "r²SCAN single point (6 atoms, 1,210 k-points): 37 s on 4 vCPUs (AMD EPYC).", "Together these used 29 vCPU-minutes."]}}